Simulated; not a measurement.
{"formula": "InMoO4", "space_group": "P2_1/c", "property": "electronic permittivity and Born charges", "method": {"name": "HSE06 perturbation theory, with the ions held, on the structure from r²SCAN+U (U = 2.7 eV on Mo), in its magnetic order", "program": "dft", "known_error": "In our tests of HSE06 on 15 magnetic insulators, beside four in which it gave no value or didn't finish, the electronic permittivity was typically 6% from the measured one, and no crystal's mean error was much over 10%, except in two compounds of Eu, whose values were 20 and 51% too high, but no tested crystal had a moment on a 4d or 5d metal."}, "notes": ["The indices and the reflectance, at normal incidence, hold well below the gap and above the vibrations, and the polarisability is by Clausius and Mossotti's relation. A single permittivity is a mean over directions, and the single index and the reflectance follow from the mean electronic permittivity. The principal indices are listed lowest first, and the birefringence is their spread.", "Tensors have x along a and y in the plane of a and b, and a Born tensor is that of the atom at its site's listed position, with a row for each direction of the field. An element's sites are numbered in the structure's order.", "The structure's stability wasn't tested in HSE06.", "The remaining notes are on the crystal's structure and ground state.", "The gap in r²SCAN+U may be too narrow, but a U on Mo or W can also open a gap in a crystal that is really a metal.", "r²SCAN+U can choose the wrong magnetic order, or give one to a crystal that really has none.", "A U can give moments to a compound with one d electron that really has none, as it does the metal SrVO₃, and VO₂, whose ions really pair."], "caution": "Some of these results are doubtful; see the notes after them.", "values": {"electronic_permittivity": 5.67, "refractive_index": 2.38, "principal_refractive_indices": [2.335, 2.388, 2.418], "birefringence": 0.083, "reflectance_below_the_gap": 0.167, "electronic_polarisability_Å3_per_formula_unit": 10.5, "electronic_permittivity_tensor": [[5.64, 0, 0.2], [0, 5.7, 0], [0.2, 0, 5.65]], "born_charges_e": [{"site": "In", "mean": 3.92, "tensor": [[4.28, 0.59, -0.09], [-0.48, 4.01, 0.3], [0.25, -0.12, 3.48]]}, {"site": "Mo", "mean": 6.31, "tensor": [[6.78, -0.29, 0.25], [-0.99, 5.73, -0.27], [-0.07, -1.13, 6.44]]}, {"site": "O1", "mean": -2.82, "tensor": [[-4.37, -0.58, 0.01], [-1.01, -2.47, 0.34], [-0.14, 0.22, -1.62]]}, {"site": "O2", "mean": -2.4, "tensor": [[-1.93, 0.97, -0.15], [0.9, -3.05, 0.62], [-0.28, 0.84, -2.21]]}, {"site": "O3", "mean": -2.63, "tensor": [[-1.24, -0.17, 0.46], [-0.26, -1.8, -0.7], [0.46, -0.65, -4.84]]}, {"site": "O4", "mean": -2.39, "tensor": [[-3.5, -1.12, -0.46], [-1.29, -2.42, -0.66], [-0.22, -0.66, -1.25]]}]}, "structure": {"cell": {"a": 7.453, "b": 5.256, "c": 7.497, "beta": 101.06}, "sites": [["In", "4e", 0.1613, 0.2385, 0.3469], ["Mo", "4e", 0.3291, 0.748, 0.6679], ["O", "4e", 0.1026, 0.5738, 0.1884], ["O", "4e", 0.1954, 0.0547, 0.091], ["O", "4e", 0.3103, 0.6071, 0.9275], ["O", "4e", 0.4429, 0.1006, 0.7916]], "relaxed_in": "r²SCAN+U (U = 2.7 eV on Mo)", "starting_structure": "a calculated one from the Alexandria database"}, "ground_state": {"method": "r²SCAN+U", "program": "dft", "energy_above_hull_meV_per_atom": 26, "magnetic_order": "ferromagnetic"}, "notes_on_the_results": {"notes": ["Where the gap without exact exchange is narrow or closed, as it is here, HSE06's electronic permittivity can be far off.", "The remaining notes are on the crystal's structure and ground state.", "Another structure of this formula, one from Alexandria in space group Cmmm, lies 18 meV per atom below the crystal."]}, "run_times": {"this_property": ["HSE06 single point (24 atoms, 32 k-points, spin-polarised): 5.0 min on 16 vCPUs (Intel Xeon).", "HSE06 DFPT permittivity and Born charges with their ground state (24 atoms, 32 k-points, further k-points of its own for the field's response, spin-polarised): 25 min on 32 vCPUs (Intel Xeon).", "Together these used 15 vCPU-hours."]}}